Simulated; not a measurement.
{"formula": "C4H4CoN2O10V4", "space_group": "P2_1/m", "property": "relaxed structure and formation energy", "method": {"name": "r²SCAN+rVV10", "program": "dft", "known_error": "On molecular and organic crystals with hydrogen in our tests, none with a Hubbard U, it put 14 formation energies 0.1 eV per atom below their measured enthalpies, and made volumes 5% too small, on average. Its competing phases and elements may have used any of our builds. Put on one zero, their energies agreed within 0.13 meV per atom in nine of ten, but about one magnetic run in fifty ended in another state."}, "notes": ["A learned potential took the relaxation's first steps, and DFT finished it. No distortion of lower symmetry was looked for, except any that an order of spins or orbitals brings, so the crystal may be unstable against one.", "The hull is built from a list of measured and predicted phases of these elements, in the same method. Most of those were relaxed by a learned potential and then loosely by DFT, which in a few left the potential's cell as it was.", "In our tests the cohesive energies of 22 transition metals missed by 0.4 eV per atom on average, and a compound carries its elements' errors in proportion.", "An organic compound can lie far above the hull and still keep, since its bonds change only over high barriers.", "The groups are judged by their atoms' distances, and leave out bonds to metals.", "A label such as V1 counts that element's sites, in the structure's order.", "Another structure of this formula may hold other molecules, as an isomer does, and then isn't a form of the same compound.", "Without a U, the gap in r²SCAN+rVV10 of a compound with moments on an open d shell can be several times too narrow.", "r²SCAN+rVV10 can choose the wrong magnetic order, or give one to a crystal that really has none."], "caution": "Some of these results are doubtful; see the notes after them.", "values": {"formation_energy_eV_per_atom": -1.454, "energy_above_hull_meV_per_atom": 126, "cohesive_energy_eV_per_atom": 5.57, "band_gap_eV": 0.43, "gap_is_direct": false, "least_direct_gap_eV": 0.87, "density_g_per_cm3": 3.01, "volume_Å3_per_atom": 11.11, "magnetic_order": "ferromagnetic", "kind_of_order_is_decided_in_this_method": false, "net_moment_μB_per_formula_unit": 5.0, "covalent_groups_of_non_metals_per_formula_unit": {"C4H4N2": 1}, "dimensions_of_bonding": 3, "is_polar": false, "nearest_neighbours_Å": {"C–H": 1.08, "C–N": 1.33, "V–O": 1.63, "Co–O": 2.01}, "neighbours": {"Co": "4 O at 2.01 Å and 2 N at 2.07 Å [CoO₄N₂ octahedron]", "V1 and V2": "5 O at 1.63 to 2.01 Å [distorted VO₅ square pyramid]", "C1 and C2": "1 H at 1.08 Å, 1 N at 1.33 to 1.34 Å and 1 C at 1.38 Å (N–C–C 120 to 121°)", "O1 and O2": "2 V at 1.78 to 1.79 Å (137 to 138° apart)", "O3 and O5": "1 V at 1.63 to 1.64 Å and 1 Co at 2.01 Å (V–O–Co 140°)", "O4 and O6": "3 V at 1.89 to 2.01 Å", "N1 and N2": "2 C at 1.33 to 1.34 Å (118° apart) and 1 Co at 2.07 Å", "H1 and H2": "1 C at 1.08 Å"}, "shortest_distances_of_other_pairs_Å": {"V–V": 3.05, "Co–V": 3.42}, "lowest_mixture_of_other_formulas": [{"formula": "V3O5(OH)", "space_group": "P2_1/c", "share_of_atoms": 0.533, "formation_energy_eV_per_atom": -2.485, "structure_is_by_analogy": true}, {"formula": "NH4CH2O2N", "space_group": "Ibam", "share_of_atoms": 0.147, "formation_energy_eV_per_atom": -0.731, "structure_is_from": "the Materials Project"}, {"formula": "C", "share_of_atoms": 0.133}, {"formula": "Co3O4", "space_group": "Fd-3m", "share_of_atoms": 0.093, "formation_energy_eV_per_atom": -1.409, "structure_is_from": "the Materials Project"}, {"formula": "C3H6N6", "space_group": "P2_1/c", "share_of_atoms": 0.067, "formation_energy_eV_per_atom": -0.23}, {"formula": "N2", "space_group": "P4_2/mnm", "share_of_atoms": 0.027, "formation_energy_eV_per_atom": -0.047, "structure_is_from": "the Materials Project"}], "energy_above_that_mixture_meV_per_atom": 126}, "structure": {"cell": {"a": 6.884, "b": 11.467, "c": 7.826, "beta": 115.97}, "sites": [["Co", "2e", 0.1863, 0.25, 0.4989], ["V", "4f", 0.0754, 0.6048, 0.9233], ["V", "4f", 0.348, 0.1047, 0.9216], ["C", "4f", 0.2152, 0.65, 0.5037], ["C", "4f", 0.4207, 0.6508, 0.5137], ["O", "2e", 0.3718, 0.25, 0.0102], ["O", "2e", 0.86, 0.25, 0.9867], ["O", "4f", 0.0859, 0.1229, 0.3021], ["O", "4f", 0.094, 0.0691, 0.9478], ["O", "4f", 0.286, 0.1233, 0.696], ["O", "4f", 0.3547, 0.5695, 0.9463], ["N", "2e", 0.4783, 0.25, 0.4836], ["N", "2e", 0.8871, 0.25, 0.5027], ["H", "4f", 0.1326, 0.5692, 0.5008], ["H", "4f", 0.49, 0.0724, 0.4787]], "relaxed_in": "r²SCAN+rVV10", "before_relaxation": {"source": "a measured one from the Crystallography Open Database", "space_group": "Cmcm", "cell": {"a": 14.311, "b": 6.997, "c": 11.499}, "sites": [["Co", "4c", 0, 0.1757, 0.25], ["V", "16h", 0.2125, 0.1352, 0.1033], ["C", "8f", 0, 0.2266, 0.6525], ["C", "8f", 0, 0.4223, 0.6544], ["O", "8g", 0.2416, 0.6176, 0.25], ["O", "16h", 0.1011, 0.1758, 0.1223], ["O", "16h", 0.2275, 0.1293, 0.5697], ["N", "4c", 0, 0.4779, 0.25], ["N", "4c", 0, 0.8739, 0.25], ["H", "8f", 0, 0.157, 0.581], ["H", "8f", 0, 0.494, 0.583]]}}, "measured": ["Measured at 293 K, in space group Cmcm: a = 14.311 Å, b = 6.997 Å and c = 11.499 Å (Yan et al., Inorganic Chemistry, 2006; COD 4332497). The relaxed volume is 3.5% smaller. The relaxed crystal is less symmetric than the measured one: its cell's shape differs by strains of up to 0.9%, and its atoms are displaced by up to 0.22 Å."], "notes_on_the_results": {"notes": ["Opposed spins lay about as low or lower in the rougher runs, and that order may not have been relaxed in the structure by which parallel spins then gained, so the kind of order isn't decided.", "The crystal's relaxation began in space group Cmcm with 50 atoms in the primitive cell, and didn't keep that symmetry.", "Through its 4 O and 2 N, Co shares corners with 4 V. Through its 5 O, each V shares edges with 2 V, and corners with 1 Co and 3 V (V–O–V 137 to 146°). That count leaves out C.", "The formation energy is relative to ferromagnetic fcc Co (lower in r²SCAN+rVV10 than its usual form), bcc V, graphite, O₂ molecules, N₂ molecules and H₂ molecules.", "Another structure of this formula, a measured one (COD 4332497) in space group Cmcm, lies 1 meV per atom above the crystal, which counts as a tie, and has nearly the same volume.", "The band gap runs from the top of the valence bands at a point near k = (0.12, 0.04, −0.05) in the majority spin to the bottom of the conduction bands at the zone-boundary point k = (0.5, 0, 0) in the other. The least direct gap within one spin lies at a point near k = (0.19, 0, −0.11). Here k is in the reciprocal axes of the conventional cell."]}, "run_times": {"relaxation_and_ground_state": ["The learned potential PET-OMat, first guess at the structure, which DFT may not use (50 atoms): 11 s on 4 vCPUs (AMD EPYC).", "r²SCAN+rVV10 single point, 18 runs (spin-polarised): from 22 s (50 atoms, 32 k-points, light settings) to 2.7 min (50 atoms, 80 k-points) on 16 vCPUs, summing to 26 min.", "r²SCAN+rVV10 relaxation (50 atoms, 48 k-points, spin-polarised, 10 steps): 8.2 min on 16 vCPUs (Intel Xeon).", "r²SCAN+rVV10 single point, 14 runs: from 16 s (50 atoms, 24 k-points, light settings) to 2.7 min (100 atoms, 40 k-points, spin-polarised) on 16 vCPUs, summing to 15 min.", "r²SCAN+rVV10 relaxation, 4 runs: from 24 s (50 atoms, 48 k-points, 9 steps) to 5.6 min (100 atoms, 24 k-points, spin-polarised, 10 steps) on 16 vCPUs, summing to 11 min.", "r²SCAN+rVV10 single point with band energies, 2 runs (50 atoms, 90 k-points, spin-polarised): 78 s (bands at 97 k-points) and 4.3 min (bands at 53 k-points) on 16 vCPUs.", "Together these used 17 vCPU-hours."]}}